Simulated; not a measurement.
{"series": "adsorption of a growth species, as the crystal changes (reaction: As₄(g) → As₄*; face: (001)-β2(2×4); cover: none)", "what_changes": "the crystal", "about": "These values are gathered from the members' own records, and the series may have further members that aren't given here. A pair of members is compared in the methods that have both. The methods disagree on it if two put it in opposite orders, each by more than any stated margin, and it's otherwise too close to tell if one is within that margin. Signs are counted likewise. A percentage is null where the mean size is within the margin. Agreement between methods doesn't show that they're right.", "quantities": [{"quantity": "the adsorption energy, in eV", "methods_and_checks": ["Plane-wave PAW DFT on slabs in the DFT code, with no zero-point terms. A learned potential proposed the structures, r²SCAN+rVV10 converged them, and any other method is a single point on those. This sort of step hasn't been checked against measurements. Where 17 of our saddles' energies from the gas were set against experiments, mostly for small molecules on silicon and metals, r²SCAN+rVV10 was off by 0.38 eV on average (70% of their mean size), and too low in 16. On the same structures the error was 0.30 eV (55%) in rev-vdW-DF2, 0.28 eV (51%) in RPBE. RPBE has no dispersion term, so can put a state that dispersion binds, as it does a large adsorbed molecule, far too high. The methods' agreement is therefore also counted without it."], "members": [{"member": "GaAs", "r²SCAN+rVV10": -0.9, "HSE06-D3(BJ)": -1.42, "rev-vdW-DF2": -0.85, "RPBE": 0.1, "ωB97M-V": -0.85}, {"member": "InAs", "r²SCAN+rVV10": -0.91, "HSE06-D3(BJ)": -1.4, "rev-vdW-DF2": -0.83, "RPBE": 0.12}], "agreement": {"margin": 0.03, "all methods but RPBE": {"on_each_member's_sign": {"agree": 2, "disagree": 0}, "on_each_pair's_order": {"agree": 0, "disagree": 0, "too_close_to_tell": 1}}, "all methods": {"on_each_member's_sign": {"agree": 0, "disagree": 2}, "on_each_pair's_order": {"agree": 0, "disagree": 0, "too_close_to_tell": 1}}, "HSE06-D3(BJ) against r²SCAN+rVV10": {"on_each_member's_sign": {"agree": 2, "disagree": 0}, "on_each_pair's_order": {"agree": 0, "disagree": 0, "too_close_to_tell": 1}, "mean_difference": -0.505, "mean_absolute_difference_as_percent_of_the_mean_size": 55.8, "mean_absolute_difference_in_changes_between_members_as_percent_of_their_mean_size": null}, "rev-vdW-DF2 against r²SCAN+rVV10": {"on_each_member's_sign": {"agree": 2, "disagree": 0}, "on_each_pair's_order": {"agree": 0, "disagree": 0, "too_close_to_tell": 1}, "mean_difference": 0.065, "mean_absolute_difference_as_percent_of_the_mean_size": 7.2, "mean_absolute_difference_in_changes_between_members_as_percent_of_their_mean_size": null}, "RPBE against r²SCAN+rVV10": {"on_each_member's_sign": {"agree": 0, "disagree": 2}, "on_each_pair's_order": {"agree": 0, "disagree": 0, "too_close_to_tell": 1}, "mean_difference": 1.02, "mean_absolute_difference_as_percent_of_the_mean_size": 112.2, "mean_absolute_difference_in_changes_between_members_as_percent_of_their_mean_size": null}}}]}